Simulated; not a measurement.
{"material": "amorphous C₅₅B₃₅Si₁₀ at 2.907 g/cm³", "nominal_atomic_percent": {"B": 35.0, "C": 55.0, "Si": 10.0}, "how_its_cells_were_made": "Learned potentials (NEPs) cooled 6 melts of about 100 atoms (starting temperature 3800 to 4400 K) at 8.9 to 37 K/ps, at the stated density. Of several coolings of each, the amorphous one of lowest energy was annealed by the learned potential PET-MAD. The amorphous ones were 2 from NEP89 and 4 from the NEP fitted to PBEsol. VASP, in r²SCAN+rVV10 without spin, then relaxed each glass's atoms at 0 K. Springs hindered gas molecules from forming while it was hot. The density is an input. So fast a quench leaves far more dangling bonds than a real film has, and the composition may really crystallise or unmix.", "cell": "Number 4 of 6. One cell's values scatter about the glass's.", "atoms_in_the_cell": {"B": 36, "C": 56, "Si": 10}, "structure": {"method": "A learned potential's quench, last relaxed in r²SCAN+rVV10 by our DFT code.", "cubic_cell_side_angstrom": 9.153, "positions_angstrom": {"B": [[2.86, 4.69, 3.74], [7.97, 8.21, 1.8], [1.38, 8.92, 0.5], [6.99, 6.14, 3.24], [0.56, 0.06, 4.23], [6.33, 6.48, 0.43], [3.59, 7.73, 3.15], [5.34, 0.18, 5.49], [5.36, 6.34, 4.71], [8.04, 4.02, 4.75], [8.4, 3.9, 2.24], [7.2, 2.39, 2.85], [0.46, 7.48, 2.25], [0.35, 8.46, 7.17], [0.91, 1.57, 2.39], [3.67, 0.58, 1.95], [6.36, 1.08, 1.43], [7.06, 7.58, 6.28], [4.25, 1.81, 9.0], [5.1, 0.55, 3.21], [2.11, 0.68, 5.95], [1.98, 2.28, 0.8], [0.37, 5.55, 3.06], [2.87, 0.04, 7.53], [8.66, 1.38, 0.5], [8.39, 5.91, 4.52], [4.95, 7.96, 1.04], [0.91, 3.28, 2.18], [4.96, 6.71, 7.53], [2.42, 1.85, 4.58], [8.92, 2.54, 7.68], [1.25, 3.03, 4.99], [7.45, 7.76, 4.07], [2.57, 2.11, 6.66], [4.65, 5.71, 2.15], [5.41, 4.23, 4.12]], "C": [[1.78, 8.02, 1.69], [5.89, 6.48, 6.24], [1.77, 0.76, 3.53], [5.29, 0.05, 1.89], [6.21, 2.63, 1.7], [6.49, 2.13, 4.23], [0.47, 6.81, 3.95], [0.77, 9.06, 5.8], [2.62, 6.89, 1.12], [1.38, 2.88, 7.39], [5.52, 7.6, 8.78], [6.88, 5.28, 8.78], [0.92, 1.12, 0.87], [2.63, 8.87, 2.75], [2.95, 6.05, 4.59], [5.1, 1.45, 4.37], [8.08, 4.94, 3.31], [1.58, 8.49, 8.19], [8.14, 7.74, 7.45], [1.68, 6.86, 4.76], [8.6, 6.8, 1.29], [1.43, 4.03, 6.23], [6.65, 1.07, 7.42], [7.61, 0.33, 0.9], [6.9, 8.69, 5.17], [3.89, 2.39, 4.68], [2.97, 8.45, 6.13], [1.1, 4.52, 0.09], [5.58, 5.5, 3.4], [6.53, 3.51, 4.94], [0.73, 5.49, 8.1], [0.46, 4.97, 6.71], [3.98, 7.05, 1.8], [8.41, 2.83, 9.1], [4.04, 3.58, 3.79], [5.04, 3.0, 8.36], [8.97, 2.73, 4.52], [4.13, 8.29, 5.44], [3.43, 1.79, 1.17], [3.65, 5.81, 7.61], [7.5, 2.11, 6.92], [8.82, 2.47, 3.02], [6.43, 3.25, 6.41], [1.52, 4.51, 2.99], [4.11, 7.2, 4.5], [1.99, 3.4, 8.71], [3.86, 2.95, 6.14], [5.13, 2.65, 6.88], [1.74, 7.86, 5.66], [7.18, 6.85, 1.8], [8.82, 8.2, 3.48], [9.14, 3.79, 0.86], [8.41, 5.16, 5.97], [4.02, 4.62, 1.28], [5.27, 1.11, 6.93], [4.13, 0.76, 7.91]], "Si": [[3.75, 4.26, 8.68], [8.44, 6.35, 8.69], [3.16, 4.77, 6.13], [6.66, 3.48, 0.12], [6.81, 5.05, 6.93], [4.43, 3.05, 2.08], [6.99, 8.75, 8.47], [2.25, 5.16, 1.45], [7.82, 1.25, 5.2], [2.23, 6.73, 8.41]]}}, "density": {"method": "It's an input.", "g_per_cm3": 2.91}, "pressure": {"method": "The static pressure at that density, in r²SCAN+rVV10 by our DFT code.", "known_error": "It was within 1.5 GPa of VASP's in 19 films. It depends on the quench, and isn't a prediction of a deposited film's stress.", "caution": "Some of these results are doubtful; see the notes after them.", "gpa": 12.7, "notes_on_the_results": {"caution": ["At this density the quenched network is strongly compressed, so the values below aren't those of a film that is free of stress."]}}, "thermal_conductivity": {"method": "Calculated by the harmonic theory of Allen and Feldman, in r²SCAN+rVV10 without spin, by our plane-wave PAW DFT code. That relaxed the cell's atoms again at its volume, to 0.003 eV/Å, and found its force constants by perturbation theory, at 500 eV and the k-point (¼, ¼, ¼). They were interpolated to 4×4×4 wavevectors, with the long-ranged forces of the Born charges. A mode's diffusivity sums its couplings to the others by the heat flux, and we gave that sum's delta function a Gaussian's standard deviation of 2.3 meV, which is four spacings of the lower half of the modes. The modes have Bose–Einstein statistics, and the structure is frozen at every temperature. Anharmonicity, the long free paths of sound waves, any electrons' heat and a film's interfaces are left out.", "known_error": "It failed its check, and can read far too low. For 17 films of silicon nitride, silicon and carbon at room temperature, it gave a median 0.7 of the measured value, and 0.4 to 1.0 for eight in ten. It told them apart no better than one constant does. Hydrogenated silicon came out at a third of the measured value, and a bulk diamond-like carbon at under a tenth. Three carbon films read 0.8 to 1.5 at room temperature, and 0.4 to 0.9 at 100 K.", "cautions": ["Some of these results are doubtful; see the notes after them."], "at_300_k_w_per_m_k": 1.71, "along_x_y_and_z_at_300_k_w_per_m_k": [1.78, 1.67, 1.69], "by_temperature_w_per_m_k": {"100 K": 0.473, "150 K": 0.854, "200 K": 1.2, "250 K": 1.49, "300 K": 1.71, "400 K": 2.03, "500 K": 2.23, "600 K": 2.36}, "notes_on_the_results": {"cautions": ["In this cell, halving or doubling the Gaussian changes the value at 300 K by 10%.", "In this cell, halving or doubling the Gaussian changes the value at 100 K by 29%."]}}, "dielectric_response": {"method": "Perturbation theory in r²SCAN+rVV10 by our DFT code, on a shifted 2×2×2 mesh, with the ions' part from the harmonic modes at Γ. One soft mode can dominate that part in a cell.", "known_error": "These weren't checked against measurements, and defect levels in a quenched cell's gap can inflate them. In 16 cells the electronic constant was a median 7% above that of a method in VASP, and the static one 11%.", "electronic_dielectric_constant": 12.8, "static_dielectric_constant": 17.2, "mean_born_charges_e": {"B": 1.5, "C": -1.49, "Si": 2.95}}, "run_times": ["r²SCAN+rVV10 relaxation, perturbation theory with a field and Allen–Feldman sums in our DFT code (102 atoms): 357 s on 16 vCPUs (AMD EPYC)."]}